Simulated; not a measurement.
{"formula": "Ti2Mo", "space_group": "Pnma", "property": "plasma frequency and Fermi velocity", "method": {"name": "r²SCAN", "program": "The DFT code and BoltzTraP2 26.3.1", "known_error": "In our tests on 28 metals, its plasma frequencies missed the measured ones by 13% in the median and were mostly too high, most of all in the magnets Fe and FeSn, at 1.7 and 2.6 times the measured."}, "notes": ["The sums over the Fermi surface are at 300 K, without spin–orbit coupling. The plasma frequency is Drude's, unscreened. All electrons are taken to have one mean free path λ, which isn't calculated. Correlations that make electrons heavier are left out."], "caution": "Some of these results are doubtful; see the notes after them.", "values": {"plasma_frequency_eV": 2.86, "rms_fermi_velocity_1e5_m_per_s": 2.11, "resistivity_times_mean_free_path_1e-16_ohm_m2": 14.2, "lowest_plasma_frequency_eV": 2.67, "highest_plasma_frequency_eV": 2.99, "resistivity_times_mean_free_path_along_best_axis_1e-16_ohm_m2": 13.1, "resistivity_times_mean_free_path_along_worst_axis_1e-16_ohm_m2": 15.7}, "structure": {"cell": {"a": 5.46, "b": 4.473, "c": 8.047}, "sites": [["Ti", "4c", 0.0439, 0.25, 0.2226], ["Ti", "4c", 0.1715, 0.25, 0.5609], ["Mo", "4c", 0.1737, 0.25, 0.8978]], "relaxed_in": "r²SCAN", "starting_structure": "a calculated one from the Alexandria database"}, "ground_state": {"method": "r²SCAN", "program": "dft", "energy_above_hull_meV_per_atom": 40, "magnetic_order": "none"}, "notes_on_the_results": {"notes": ["The plasma frequency is 2.99 eV along b, 2.90 along a and 2.67 along c, with a root mean square of 2.86. On their own k-mesh, these sums have 1.15 states per eV and atom at the Fermi level.", "The resistivity times λ is 13.1 × 10⁻¹⁶ Ω m² along b, 14.0 along a and 15.7 along c, with a harmonic mean of 14.2.", "A check of the slopes at some points suggests that the interpolation makes the plasma frequency about 4% too low.", "The remaining notes are on the crystal's structure and ground state.", "The crystal lies 40 meV per atom above another structure of this formula, one built by analogy with a form of TiTaMo, in space group C2/m."]}, "run_times": {"this_property": ["r²SCAN single point with band energies, 20 runs (12 atoms, 224 k-points): from 6 s (bands at 80 k-points) to 70 s (bands at 1,097 k-points) on 16 vCPUs, summing to 12 min.", "BoltzTraP2, band interpolation and Boltzmann transport, 4 runs (12 atoms): from 5 s (9 bands, 80 irreducible k-points) to 9 s (10 bands, 1,188 irreducible k-points) on 4 vCPUs (Intel Xeon), summing to 25 s.", "BoltzTraP2, band interpolation and Boltzmann transport, 2 runs (12 atoms, 10 bands): 31 s (3,195 irreducible k-points) and 4.4 min (8,772 irreducible k-points) on 32 vCPUs (AMD EPYC).", "Together these used 5.8 vCPU-hours."]}}